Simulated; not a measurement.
{"formula": "CoRuAlGe", "space_group": "F-43m", "property": "orbital make-up of the electronic states", "method": {"name": "r²SCAN, with Löwdin's projections of the states", "program": "our DFT code", "known_error": "In our tests on 61 crystals, our DFT code and VASP agreed within 0.05 eV on a centre and 1 point on a share nine times in ten, but another choice of orbitals often changes a share by 10 to 60% of itself, and typically moves a centre by 0.1 eV, or by 0.3 for an early metal's d and 0.7 for a metal's p."}, "notes": ["Our DFT code projects the states on free atoms' orbitals, made orthogonal by Löwdin's method, and our own script averages over energy, so counts and shares are approximate.", "A shell's centre is the mean energy of the middle 80% of its filled states, over all its element's atoms, and its marks are the means around their 10% and 90% points. Its count includes its share of the bonds, so a formally empty shell has one too.", "Energies are from the Fermi level, and states are counted down to −12 eV, or −17 for Al 3p, Ge 4s and Ge 4p. A shell may have gaps between its marks, so its centre is a mean and needn't be a level. Weight in a distant band can pull a mark far out, and the centre too.", "Densities of states are of both spins, and are converged to about 5%, except beside narrow peaks and in dips. Those at the Fermi level are averaged over about 0.1 eV, so beside a steep edge they take in its tail.", "The rest of the states lies in shells that aren't named, such as most elements' outer s, or in no orbital, as between the atoms. Most metals' empty p shells aren't projected on, so their neighbours' counts and shares take in part of that weight.", "The remaining notes are on the crystal's structure and ground state.", "r²SCAN puts the magnetic metals Cr, Fe and Co too low in energy beside many of their compounds, so one that has been made can seem unstable, most of all where that element is among its competing phases.", "r²SCAN can give a metal moments that are too large, or that the real one lacks, and can choose the wrong order."], "caution": "The crystal's structure or ground state is in some doubt; see the notes after the results.", "structure": {"cell": {"a": 5.848}, "sites": [["Co", "4a", 0, 0, 0], ["Ru", "4b", 0.5, 0.5, 0.5], ["Al", "4c", 0.25, 0.25, 0.25], ["Ge", "4d", 0.75, 0.75, 0.75]], "relaxed_in": "r²SCAN", "starting_structure": "a calculated one from the Alexandria database"}, "values": {"filled_shells": {"Co 3d": {"electrons_per_atom": 8.0, "centre_eV": -2.16, "lower_mark_eV": -4.3, "upper_mark_eV": -1.1}, "Ru 4d": {"electrons_per_atom": 7.7, "centre_eV": -3.1, "lower_mark_eV": -6.3, "upper_mark_eV": -1.2}, "Al 3p": {"electrons_per_atom": 2.1, "centre_eV": -5.05, "lower_mark_eV": -10.9, "upper_mark_eV": -1.6}, "Ge 4s": {"electrons_per_atom": 1.2, "centre_eV": -10.59, "lower_mark_eV": -12.1, "upper_mark_eV": -6.5}, "Ge 4p": {"electrons_per_atom": 2.7, "centre_eV": -5.33, "lower_mark_eV": -8.0, "upper_mark_eV": -2.1}}, "states_at_the_fermi_level_per_eV_per_atom": 0.28, "mean_states_per_eV_per_atom_in_ranges_from_the_fermi_level": {"−1.5 to 0 eV": 0.66, "−0.3 to 0 eV": 0.22, "0 to 0.3 eV": 0.33, "0 to 1.5 eV": 0.54}, "shares_at_the_fermi_level_percent": {"Ru 4d": 36, "Co 3d": 32, "Ge 4p": 9, "Al 3p": 7, "Ge 4s": 5, "the rest": 11}, "states_at_the_fermi_level_per_eV_per_atom_of_its_element": {"Co 3d": 0.36, "Ru 4d": 0.41, "Al 3p": 0.08, "Ge 4s": 0.059, "Ge 4p": 0.11}}, "ground_state": {"method": "r²SCAN", "program": "our DFT code", "energy_above_hull_meV_per_atom": 98, "magnetic_order": "antiferromagnetic"}, "notes_on_the_results": {"notes": ["Within 1.5 eV of the Fermi level the density of states, per eV and atom and averaged over about 0.1 eV, is highest (1.46) at −1.40 eV. It stays above half of that from −2.88 to −0.93 eV, which reaches beyond those 1.5 eV. Within 1.5 eV of the Fermi level it is lowest (0.19) at −0.25 eV.", "The remaining notes are on the crystal's structure and ground state.", "In its magnetic order, a distortion strains the crystal by up to 0.3%, which is averaged out in the structure that is given."]}, "run_times": {"this_property": ["Our DFT code, r²SCAN single point with density of states (8 atoms, 486 k-points, 2,816-point k-mesh for the density of states, spin-polarised): 57 s on 16 vCPUs (AMD EPYC)."]}}